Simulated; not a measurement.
{"material": "amorphous SiO₂/largely crystalline HfO₂ with an oxide layer of 75% Ge and 25% Nb", "family": "dipole layers between amorphous silica and largely crystalline hafnia", "design": {"dopant": "Nb", "codopant": "Ge", "share": 75}, "added_cations_1e14_per_cm2": {"Ge": 5.44, "Nb": 1.81}, "method": "Learned potentials made this structure. NEP89 quenched the two films, and PET-MAD relaxed them, and then, with every mass set to 25 u, melted the middle of the stack at 5000 K, held it at 3200 K for 4.5 ps, cooled it to 1400 K in 9 ps and then to 100 K, and relaxed it. r²SCAN at 500 eV (PAW, Γ point, dipole correction) then relaxed it for up to 12 steps, towards 0.12 eV/Å. Atoms tagged 0 stayed where the potentials put them, and those tagged 2 moved as one body. The undoped stacks' and crystalline oxides' values were calculated beforehand in the DFT code, with the same PAW files. A threshold shift is the vacuum step of a blank, which is the same stack with a layer of HfO₂, less this stack's.", "check_against_measurements": "This method missed its check: for six elements, differences between mean shifts were 0.32 V off, where 0.25 was allowed and predicting no change gives 0.44. That supports a large change's direction, and not its size. The other quantities are unchecked. No measured shift was compared for Ge. No measured shift was compared for Nb.", "limits": "There is no silicon channel, gate metal or fixed charge, and the layer was put at the interface by hand. The potentials have no explicit long-range electrostatics. PET-MAD's energies favour large dipoles more than r²SCAN's do, so it probably exaggerates differences between layers. The slab's free faces can set its gap. The melt's height is fixed by an assumed volume for each oxide, which the added thickness mostly repeats.", "note": "This is one small glass. Its step scatters from glass to glass by 0.6 to 1.2 V, depending on the layer, so only the mean of many is a prediction. A state's shares are as the DFT code divides it among the atoms, and another division would give other shares.", "zero_of_the_shifts": "The blank only adds HfO₂ to HfO₂, which should shift nothing, yet its vacuum step lies 0.26 ± 0.05 V from that of the stack with no layer, for an unknown cause. So the zero of these shifts is unsure by about that much, and those from the blank were mostly more negative than the measured ones. This layer's mean shift is negative from the blank and positive from the stack with no layer, so the calculation doesn't show which way it moves a threshold.", "threshold_shift_of_all_cells_V": {"mean": -0.084, "standard_error": 0.078, "cells": 128, "mean_from_the_stack_with_no_layer": 0.18}, "r2SCAN": {"vacuum_step_hafnia_less_silica_eV": -1.296, "slab_gap_eV": 3.161, "highest_filled_state_shares": {"O": 0.95, "Si": 0.0, "Hf": 0.04, "Ge": 0.0, "Nb": 0.01}, "lowest_empty_state_shares": {"O": 0.32, "Si": 0.0, "Hf": 0.06, "Ge": 0.01, "Nb": 0.61}, "threshold_shift_V": 0.522, "largest_force_left_eV_per_angstrom": 0.101, "dopants": {"Ge": {"effective_coordination_number": 4.03, "oxygen_bond_angstrom": 1.76, "share_of_its_oxygens_on_Si": 0.25, "share_of_its_oxygens_on_Hf": 0.55}, "Nb": {"effective_coordination_number": 5.91, "oxygen_bond_angstrom": 2.005, "share_of_its_oxygens_on_Si": 0.0, "share_of_its_oxygens_on_Hf": 1.0}}, "Si_O_Si_bridges": 45, "oxygens_on_one_Si": 6, "O_O_bonds": 0}, "structure_from_the_learned_potentials": {"cell_angstrom": [10.5, 10.5, 29.0], "elements": "O O O O O O Si O O O O Si O Si O O O O O O Si Si O O O Si O O Si Si O O Si O O O Si Si O O O Si O Si O Si O O O O O Si Si Si O O Si Si O Si O Si O Si O O O Si O O O Si O O O Hf O O O Hf Hf Hf O O O Hf Hf O O O O O O O O O O O Hf O O Hf O Hf O Hf O O Hf Hf O O Hf O O Hf Hf Hf O O O O O Hf Hf Hf O O O O O O Hf O O O Hf Hf O O Hf Hf O O Ge O Ge O O Ge O Ge Ge O O O O O O O Nb O Nb O O O Ge O O", "tags": "1000110101101101010001000110101111010011010010111001100011011011001000101211222212112122121222211111122121122121211221122221211112122112111222121111111111111111111111111", "positions_angstrom": [[2.844, 6.965, 11.142], [0.661, 9.747, 8.002], [6.392, 0.08, 5.737], [7.056, 6.276, 7.627], [8.165, 1.048, 11.887], [7.261, 5.932, 11.865], [3.548, 4.322, 8.249], [2.531, 0.977, 12.315], [1.014, 5.761, 5.379], [2.075, 9.179, 10.401], [7.525, 0.664, 16.67], [2.032, 4.522, 5.678], [4.628, 8.822, 10.109], [6.142, 9.218, 9.672], [0.21, 8.219, 5.884], [8.515, 1.891, 9.248], [8.786, 9.761, 6.727], [3.582, 5.383, 9.414], [6.623, 9.384, 8.151], [3.448, 2.837, 8.896], [7.683, 5.137, 8.558], [3.359, 8.472, 11.059], [4.848, 4.446, 7.279], [6.923, 8.059, 5.801], [3.56, 4.6, 5.026], [10.334, 6.371, 9.398], [6.744, 4.431, 9.69], [0.083, 6.417, 7.79], [1.595, 10.239, 9.271], [8.781, 2.547, 7.751], [7.029, 7.986, 10.229], [2.885, 4.479, 11.784], [4.785, 7.568, 13.394], [3.736, 8.598, 12.662], [0.452, 0.403, 5.624], [3.805, 3.177, 13.805], [10.4, 6.648, 6.18], [6.131, 1.59, 6.304], [0.977, 5.402, 10.07], [8.762, 8.153, 12.16], [1.228, 3.154, 5.229], [4.182, 4.4, 12.772], [7.602, 1.926, 6.864], [0.953, 1.858, 6.19], [10.413, 7.779, 10.204], [5.069, 4.354, 5.673], [8.843, 5.785, 9.54], [9.047, 9.93, 10.094], [8.259, 3.661, 11.84], [2.431, 1.623, 6.799], [10.278, 2.245, 7.244], [0.972, 0.844, 11.818], [8.074, 0.716, 10.309], [3.51, 1.493, 7.992], [5.62, 2.829, 5.352], [5.017, 1.381, 7.458], [7.345, 7.508, 11.735], [6.955, 4.455, 11.33], [8.871, 6.285, 5.694], [2.498, 5.52, 10.612], [0.938, 0.935, 10.165], [7.275, 6.494, 6.035], [2.126, 9.784, 17.659], [9.776, 8.942, 11.17], [2.263, 4.556, 7.29], [8.531, 4.134, 7.619], [6.527, 0.197, 10.226], [10.399, 9.663, 6.556], [6.222, 5.468, 5.28], [3.064, 0.186, 8.801], [0.229, 9.889, 12.118], [7.186, 9.444, 6.616], [10.301, 0.454, 16.407], [3.95, 10.328, 23.962], [8.822, 3.816, 17.594], [9.169, 3.109, 19.828], [9.186, 2.681, 21.96], [7.446, 7.888, 23.916], [7.452, 10.33, 23.964], [5.697, 3.929, 23.544], [6.122, 6.862, 16.381], [7.449, 1.27, 22.439], [2.391, 4.277, 17.948], [7.581, 9.393, 20.137], [3.948, 2.635, 23.911], [6.214, 10.08, 15.269], [3.952, 6.515, 22.438], [9.199, 0.151, 22.15], [7.111, 8.571, 16.553], [3.946, 5.078, 23.97], [0.397, 4.033, 19.784], [2.192, 2.675, 21.959], [0.452, 5.075, 23.974], [9.194, 7.929, 21.959], [5.701, 0.152, 22.147], [7.459, 1.501, 20.294], [0.437, 6.877, 20.333], [2.214, 1.596, 18.385], [0.476, 0.37, 18.509], [8.736, 6.854, 18.277], [0.162, 5.677, 16.972], [5.702, 9.18, 23.536], [5.695, 2.678, 21.956], [4.0, 0.375, 18.632], [7.447, 5.08, 23.974], [9.175, 7.99, 19.822], [7.712, 5.779, 15.988], [0.442, 2.633, 23.915], [9.196, 3.93, 23.549], [5.827, 8.184, 19.923], [5.701, 5.399, 22.154], [5.754, 1.694, 18.399], [7.449, 6.518, 22.444], [3.843, 6.725, 20.204], [2.376, 7.022, 17.943], [2.203, 9.177, 23.537], [0.453, 6.512, 22.442], [2.098, 8.029, 19.836], [4.161, 4.174, 19.587], [2.208, 7.924, 21.952], [7.442, 2.636, 23.917], [3.956, 7.886, 23.91], [9.2, 5.403, 22.162], [2.086, 2.984, 19.809], [3.949, 1.266, 22.437], [9.224, 2.176, 16.301], [10.496, 8.03, 16.016], [5.048, 0.612, 13.98], [3.961, 1.618, 20.32], [0.458, 7.883, 23.908], [2.565, 8.328, 15.379], [2.201, 5.397, 22.152], [9.2, 9.181, 23.542], [3.742, 9.305, 19.865], [4.703, 5.329, 16.799], [0.45, 10.324, 23.967], [9.037, 9.351, 16.121], [5.789, 2.966, 19.916], [5.815, 9.786, 18.619], [2.197, 0.149, 22.148], [0.448, 1.265, 22.441], [2.198, 3.928, 23.544], [7.413, 4.059, 19.875], [5.702, 7.927, 21.952], [2.798, 9.934, 16.011], [7.389, 6.937, 20.409], [8.926, 2.334, 12.752], [2.094, 5.663, 15.485], [2.397, 0.806, 15.001], [1.506, 7.18, 16.245], [8.003, 9.837, 14.503], [8.921, 5.522, 17.229], [3.505, 1.408, 13.737], [9.07, 9.584, 18.245], [5.183, 8.01, 14.931], [0.149, 2.085, 12.479], [6.176, 8.024, 12.698], [5.542, 3.968, 11.978], [9.214, 1.595, 18.439], [0.515, 1.527, 20.284], [3.866, 5.664, 18.392], [4.475, 5.942, 13.375], [7.434, 0.295, 18.739], [4.436, 10.312, 16.574], [5.452, 7.041, 18.288], [0.538, 3.033, 16.018], [1.354, 4.429, 16.531], [0.545, 9.318, 19.765], [8.602, 2.454, 14.445]]}, "structure_after_r2SCAN": {"cell_angstrom": [10.5, 10.5, 29.0], "elements": "O O O O O O Si O O O O Si O Si O O O O O O Si Si O O O Si O O Si Si O O Si O O O Si Si O O O Si O Si O Si O O O O O Si Si Si O O Si Si O Si O Si O Si O O O Si O O O Si O O O Hf O O O Hf Hf Hf O O O Hf Hf O O O O O O O O O O O Hf O O Hf O Hf O Hf O O Hf Hf O O Hf O O Hf Hf Hf O O O O O Hf Hf Hf O O O O O O Hf O O O Hf Hf O O Hf Hf O O Ge O Ge O O Ge O Ge Ge O O O O O O O Nb O Nb O O O Ge O O", "tags": "1000110101101101010001000110101111010011010010111001100011011011001000101211222212112122121222211111122121122121211221122221211112122112111222121111111111111111111111111", "positions_angstrom": [[2.824, 7.027, 11.09], [0.661, 9.747, 8.002], [6.392, 0.08, 5.737], [7.056, 6.276, 7.627], [8.024, 1.093, 11.868], [7.227, 6.012, 11.884], [3.548, 4.322, 8.249], [2.384, 1.172, 12.227], [1.014, 5.761, 5.379], [1.99, 9.233, 10.385], [7.054, 1.078, 16.648], [2.032, 4.522, 5.678], [4.552, 8.854, 10.005], [6.078, 9.268, 9.651], [0.21, 8.219, 5.884], [8.484, 1.928, 9.251], [8.786, 9.761, 6.727], [3.551, 5.406, 9.394], [6.623, 9.384, 8.151], [3.448, 2.837, 8.896], [7.683, 5.137, 8.558], [3.302, 8.539, 10.983], [4.848, 4.446, 7.279], [6.923, 8.059, 5.801], [3.56, 4.6, 5.026], [10.292, 6.414, 9.393], [6.661, 4.523, 9.672], [0.083, 6.417, 7.79], [1.568, 10.293, 9.248], [8.781, 2.547, 7.751], [6.934, 8.07, 10.308], [2.804, 4.574, 11.771], [4.651, 7.728, 13.38], [3.677, 8.746, 12.562], [0.452, 0.403, 5.624], [3.651, 3.398, 13.841], [10.4, 6.648, 6.18], [6.131, 1.59, 6.304], [0.934, 5.462, 10.068], [8.701, 8.24, 12.191], [1.228, 3.154, 5.229], [4.078, 4.571, 12.783], [7.602, 1.926, 6.864], [0.953, 1.858, 6.19], [10.324, 7.827, 10.194], [5.069, 4.354, 5.673], [8.816, 5.802, 9.54], [8.942, 9.973, 10.083], [8.147, 3.715, 11.724], [2.431, 1.623, 6.799], [10.278, 2.245, 7.244], [0.841, 0.953, 11.738], [7.976, 0.765, 10.289], [3.51, 1.493, 7.992], [5.62, 2.829, 5.352], [5.017, 1.381, 7.458], [7.272, 7.594, 11.806], [6.853, 4.566, 11.312], [8.871, 6.285, 5.694], [2.457, 5.586, 10.573], [0.87, 1.005, 10.085], [7.275, 6.494, 6.035], [1.644, 10.248, 17.628], [9.694, 8.999, 11.152], [2.263, 4.556, 7.29], [8.531, 4.134, 7.619], [6.425, 0.27, 10.165], [10.399, 9.663, 6.556], [6.222, 5.468, 5.28], [3.064, 0.186, 8.801], [0.152, 9.981, 12.059], [7.186, 9.444, 6.616], [9.831, 0.866, 16.411], [3.429, 10.9, 23.918], [8.379, 4.245, 17.54], [8.679, 3.608, 19.764], [8.665, 3.254, 21.917], [6.925, 8.46, 23.873], [6.931, 10.903, 23.921], [5.176, 4.501, 23.501], [5.715, 7.222, 16.411], [6.928, 1.843, 22.396], [1.935, 4.728, 17.916], [7.076, 9.925, 20.113], [3.427, 3.207, 23.868], [5.808, 10.413, 15.309], [3.431, 7.088, 22.395], [8.678, 0.724, 22.107], [6.68, 8.943, 16.611], [3.426, 5.651, 23.926], [-0.105, 4.551, 19.703], [1.671, 3.247, 21.916], [-0.068, 5.647, 23.93], [8.673, 8.501, 21.915], [5.18, 0.724, 22.104], [6.949, 2.03, 20.258], [-0.064, 7.408, 20.286], [1.716, 2.076, 18.36], [-0.005, 0.855, 18.492], [8.31, 7.276, 18.239], [-0.258, 6.1, 16.894], [5.181, 9.752, 23.493], [5.174, 3.251, 21.913], [3.522, 0.886, 18.588], [6.926, 5.652, 23.93], [8.67, 8.478, 19.778], [7.308, 6.188, 15.94], [-0.078, 3.205, 23.871], [8.675, 4.502, 23.505], [5.296, 8.709, 19.875], [5.18, 5.972, 22.111], [5.267, 2.188, 18.356], [6.928, 7.091, 22.401], [3.335, 7.26, 20.178], [1.905, 7.469, 17.902], [1.682, 9.749, 23.493], [-0.068, 7.085, 22.398], [1.603, 8.544, 19.782], [3.655, 4.702, 19.619], [1.687, 8.496, 21.909], [6.921, 3.209, 23.873], [3.435, 8.458, 23.866], [8.68, 5.975, 22.118], [1.583, 3.501, 19.759], [3.428, 1.838, 22.393], [8.784, 2.582, 16.256], [10.083, 8.448, 15.966], [4.722, 0.836, 13.926], [3.461, 2.147, 20.269], [-0.063, 8.456, 23.865], [2.161, 8.729, 15.357], [1.68, 5.969, 22.108], [8.679, 9.754, 23.498], [3.246, 9.832, 19.825], [4.3, 5.708, 16.848], [-0.07, 10.896, 23.924], [8.604, 9.72, 16.149], [5.297, 3.487, 19.865], [5.324, 10.274, 18.566], [1.676, 0.721, 22.104], [-0.073, 1.837, 22.398], [1.678, 4.501, 23.501], [6.917, 4.571, 19.786], [5.181, 8.5, 21.909], [2.346, 10.338, 15.987], [6.876, 7.476, 20.348], [8.766, 2.417, 12.686], [1.687, 6.062, 15.43], [2.012, 1.172, 14.904], [1.079, 7.579, 16.183], [7.586, 10.166, 14.525], [8.516, 5.948, 17.184], [3.221, 1.673, 13.694], [8.59, 10.032, 18.249], [4.82, 8.277, 14.918], [-0.02, 2.168, 12.397], [6.126, 8.075, 12.82], [5.442, 4.131, 12.002], [8.708, 2.041, 18.416], [-0.011, 2.071, 20.241], [3.39, 6.152, 18.38], [4.328, 6.108, 13.394], [6.946, 0.793, 18.723], [3.978, 10.736, 16.544], [4.934, 7.522, 18.272], [0.103, 3.434, 16.004], [0.928, 4.84, 16.474], [0.069, 9.842, 19.76], [8.349, 2.656, 14.34]]}, "run_times": ["melt and quench of 2 cells with the learned potential PET-MAD, 64 runs (169 atoms): 3,325 to 6,371 s each on 4 vCPUs (AMD EPYC, Intel Xeon).", "r²SCAN relaxation, 128 runs (169 atoms): 109 to 1,990 s each on 16 vCPUs (AMD EPYC, Intel Xeon).", "HSE06 single point, 4 runs (169 atoms): 419 to 728 s each on 16 vCPUs (AMD EPYC, Intel Xeon)."]}